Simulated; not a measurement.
{"formula": "Sr6GaRu2O12", "space_group": "C2/m", "property": "Mössbauer parameters", "of": {"nucleus": "99Ru"}, "method": {"name": "r²SCAN", "program": "dft", "known_error": "In our tests its isomer shifts missed 11 measured ones by 0.06 mm/s on average, of a range of 1.9."}, "notes": ["The parameters are for atoms at rest. Velocities are for the γ ray of 89.4 keV. The coupling is eQVzz, for the excited level's tabulated quadrupole moment Q of +231 mb (Stone, IAEA, INDC(NDS)-0833, 2021).", "The hyperfine field rests on the calculated magnetic order, leaves out its orbital and dipolar parts, which can be as large, and isn't given as a value. In our tests on two oxides, with parallel spins, it was 0.9 and 2.9 times the measured one.", "The isomer shift is against Ru metal, from the density at the nucleus by a straight line that is fitted to the measured shifts of 11 sites. Four of those are complex ions, which we calculated in salts of our own choice. We haven't compared this nucleus's calculated couplings with measured ones.", "The gradients are those of the magnetic state, whose order, uneven filling of the orbitals or slight distortion can give a site a gradient or an asymmetry that the structure's symmetry forbids.", "The gradient at Ru depends on how its open d shell is filled, which spin–orbit coupling, left out here, can change. In our tests on four salts of Fe with nearly degenerate d orbitals, the splittings were mostly 1.6 to 3 times too large.", "The remaining notes are on the crystal's structure and ground state.", "Without a U, r²SCAN can turn an insulating oxide or halide with moments into a metal.", "r²SCAN can give a metal moments that are too large, or that the real one lacks, and can choose the wrong order."], "caution": "Some of these results are doubtful; see the notes after them.", "values": {"sites": {"Ru": {"isomer_shift_mm_per_s": -0.11, "quadrupole_coupling_mm_per_s": 0.24, "Vzz_1e21_V_per_m2": 3.06, "asymmetry": 0.66, "Vzz_axis": "towards a neighbouring O", "contact_hyperfine_field_T": null}}}, "structure": {"cell": {"a": 16.645, "b": 5.549, "c": 6.812, "beta": 114}, "sites": [["Sr", "4i", 0.1154, 0, 0.7093], ["Sr", "4i", 0.2109, 0, 0.2858], ["Sr", "4i", 0.4523, 0, 0.7158], ["Ga", "2a", 0, 0, 0], ["Ru", "4i", 0.3337, 0, 0.0006], ["O", "4e", 0.25, 0.25, 0], ["O", "4i", 0.0529, 0, 0.3166], ["O", "4i", 0.2794, 0, 0.681], ["O", "4i", 0.3857, 0, 0.3191], ["O", "8j", 0.0839, 0.2528, -0.0003]], "relaxed_in": "r²SCAN", "starting_structure": "a guess, made by putting other elements into another crystal's structure, and relaxing or resizing it with learned potentials"}, "ground_state": {"method": "r²SCAN", "program": "dft", "energy_above_hull_meV_per_atom": 1, "magnetic_order": "ferromagnetic", "kind_of_order_is_decided_in_this_method": false}, "notes_on_the_results": {"notes": ["At Ru, a coarser mesh of k-points changes the quadrupole coupling by 0.04 mm/s.", "At Ru the calculation gives a contact hyperfine field of −41.6 T, counted as positive along the crystal's net spin moment.", "By Löwdin's projections, Ru's d orbitals hold 6.12 electrons, and dxy + dx²−y² − (dxz + dyz)/2 − dz² is +0.15, with z along the axis of Vzz. These counts move charge from anions to cations, so they compare only between sites with like neighbours, and to about 0.03 electron. A positive imbalance makes Vzz more positive, but uneven p orbitals, which aren't counted, often outweigh it.", "The remaining notes are on the crystal's structure and ground state.", "The magnetic order is undecided, since the lowest states are too close to rank with confidence.", "The ground state leaves out spin–orbit coupling, which is strong on Ru, and can change or remove the moments, and with them the order and any gap."]}, "run_times": {"this_property": ["r²SCAN single point with electric field gradients, 2 runs (21 atoms, spin-polarised): 68 s (320 k-points) and 2.5 min (768 k-points) on 16 vCPUs (AMD EPYC).", "r²SCAN single point (21 atoms, 320 k-points, spin-polarised): 97 s on 16 vCPUs (AMD EPYC).", "Together these used 83 vCPU-minutes."]}}